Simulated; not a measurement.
{"formula": "ScFe4P2", "space_group": "P4_2/mnm", "property": "vacancy", "of": {"defect": "Sc vacancy", "charge": 0}, "method": {"name": "r²SCAN supercell, relaxed in a fixed cell", "program": "dft", "known_error": "In 25 pure metals the vacancy's energy was 0.3 eV from the measured one on average and up to 1.1 eV off; no alloy or metallic compound was checked, and of magnetic compounds only two oxides, whose O vacancies were 0.3 and 0.9 eV too high."}, "notes": ["It is in a ferromagnetic supercell of 56 atoms that repeats every 10.1 Å.", "In the compound the chemical potential of Sc is at most its element's, and wherever it is lower, the vacancy costs less by as much.", "The remaining notes are on the crystal's structure and ground state.", "r²SCAN puts the magnetic metals Cr, Fe and Co too low in energy beside many of their compounds, so one that has been made can seem unstable, most of all where that element is among its competing phases.", "r²SCAN can give a metal moments that are too large, or that the real one lacks, and can choose the wrong order."], "values": {"formation_energy_with_its_atom_put_in_its_element_eV": 4.15, "the_same_with_no_atom_moved_eV": 4.22, "element_as": "hcp Sc (space group P6_3/mmc, ferromagnetic in r²SCAN, unlike the real metal; the moments lower that metal by about 40 meV per Sc atom)", "change_of_net_moment_muB": 0.6}, "structure": {"cell": {"a": 7.197, "c": 3.529}, "sites": [["Sc", "2a", 0, 0, 0], ["Fe", "8i", 0.1611, 0.5863, 0], ["P", "4f", 0.2914, 0.2914, 0]], "relaxed_in": "r²SCAN", "starting_structure": "a calculated one from the Materials Project"}, "ground_state": {"method": "r²SCAN", "program": "dft", "energy_above_hull_meV_per_atom": 19, "magnetic_order": "ferromagnetic"}, "notes_on_the_results": {"notes": ["Relaxing moves the nearest atoms: 6 P by 0.02 Å outwards on average; 12 Fe by 0.02 Å inwards on average.", "A learned potential (PET-OMat) gave DFT its first guess, and found no other low minimum by pushing the atoms around this vacancy."]}, "run_times": {"this_property": ["The learned potential PET-OMat, relaxations of a supercell with a vacancy (55 atoms, 1 defect position): 27 s on 16 vCPUs (AMD EPYC).", "r²SCAN relaxation in a fixed cell, 2 runs (3×3×3 k-mesh, spin-polarised): 56 s (56 atoms, 4 steps) and 59 s (55 atoms, 5 steps) on 16 vCPUs (Intel Xeon).", "r²SCAN single point, 3 runs (spin-polarised): from 26 s (14 atoms, 768 k-points) to 2.9 min (55 atoms, 192 k-points) on 16 vCPUs (Intel Xeon), summing to 4.2 min.", "r²SCAN single point (14 atoms, 108 k-points, spin-polarised): 16 s on 4 vCPUs (Intel Xeon).", "Together these used 1.8 vCPU-hours.", "Its runs, timed or not, include those on the perfect crystal, but not any shared ones behind its element's energy."]}}